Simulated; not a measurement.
{"formula": "HgTe", "space_group": "F-43m", "property": "the electronic and static permittivities, Born charges and optical vibrations at Γ", "method": {"name": "the dielectric response, starting from the crystal as relaxed in PBE0", "program": "our DFT code", "in_general": "Perturbation theory gives the electronic permittivity and, except in most magnets, the Born charges. Where it can't take the ground state's functional, another stands in. Harmonic vibrations give the ions' part. Against measurements, r²SCAN's electronic permittivity was typically 5% off (HSE06's 2%), at worst 31% high or 66% low, and the top frequency 3%. Across 120 crystals, r²SCAN's static permittivity was typically 4% off below 20, and 21% above. Our DFT code gives the electrons' response and force constants. A repeat uses VASP. Our own scripts take slopes where runs give only forces or Berry phases, impose symmetry and sum rules, find the modes, and apply Gonze and Lee's formulas."}, "values": {"electronic_permittivity": null, "static_permittivity": null, "refractive_index": null, "birefringence": null, "lowest_optical_vibration_at_Γ_in_cm⁻¹": null, "highest_vibration_at_Γ_without_the_longitudinal_shift_in_cm⁻¹": null, "highest_vibration_at_Γ_with_the_longitudinal_shift_in_cm⁻¹": null}, "structure": {"cell": {"a": 6.557}, "sites": [["Hg", "4a", 0, 0, 0], ["Te", "4c", 0.25, 0.25, 0.25]], "relaxed_in": "PBE0", "starting_structure": "a measured one from the Crystallography Open Database"}, "notes_on_the_results": {"notes": ["Permittivity: no result. This run in PBE0, on its own k-mesh, didn't regain the gap that the ground state's run has."]}, "run_times": {"this_calculation": ["Our DFT code, PBE0 single point (2 atoms, 5×5×5 k-mesh): 9 s on 16 vCPUs (Intel Xeon)."]}}